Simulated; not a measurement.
{"formula": "Na3MoF7", "space_group": "Cm", "property": "Bader charges", "method": {"name": "r²SCAN+U (U = 2.7 eV on Mo), with Bader's analysis of the density", "program": "our DFT code", "known_error": "In our tests on over 100 crystals, our DFT code's and VASP's mean charges of an element differed by 0.01 e in the median, and by about 0.3 e at most, in perchlorates, where our DFT code's match a calculation with all the electrons."}, "notes": ["A Bader charge is not an oxidation state: in a salt it's usually smaller, and in an alloy it also counts how the atoms share the space.", "Our own script averages the atoms' charges, and gives any maximum of the density on a bond between two like atoms of a non-metal or metalloid to those atoms.", "The remaining notes are on the crystal's structure and ground state.", "The gap in r²SCAN+U may be too narrow, but a U on Mo or W can also open a gap in a crystal that is really a metal.", "r²SCAN+U can choose the wrong magnetic order, or give one to a crystal that really has none."], "caution": "The crystal's structure or ground state is in some doubt; see the notes after the results.", "structure": {"cell": {"a": 7.458, "b": 7.805, "c": 6.036, "beta": 123.75}, "sites": [["Na", "2a", 0, 0, 0], ["Na", "4b", 0.0286, 0.2718, 0.5701], ["Mo", "2a", 0.4777, 0, 0.0345], ["F", "2a", 0.1522, 0, 0.7593], ["F", "2a", 0.3571, 0, 0.2683], ["F", "2a", 0.6567, 0, 0.877], ["F", "4b", 0.1805, 0.3347, 0.3142], ["F", "4b", 0.3985, 0.2299, 0.8438]], "relaxed_in": "r²SCAN+U (U = 2.7 eV on Mo)", "starting_structure": "a calculated one from the Alexandria database"}, "values": {"mean_charges_e": {"Na": 0.91, "Mo": 2.61, "F": -0.76}, "mean_basin_volumes_Å3": {"Na": 8.4, "Mo": 10.5, "F": 15.2}}, "ground_state": {"method": "r²SCAN+U", "program": "our DFT code", "energy_above_hull_meV_per_atom": 1, "magnetic_order": "ferromagnetic", "kind_of_order_is_decided_in_this_method": false}, "notes_on_the_results": {"notes": ["The basins leave out 3% of the cell, where the density is under 0.001 electrons per bohr³.", "The remaining notes are on the crystal's structure and ground state.", "The magnetic order is undecided, since the lowest states are too close to rank with confidence.", "The gap depends on the order: in r²SCAN+U and on the same k-points, another state, with opposed spins and no net moment, has a gap that is 0.07 eV wider."]}, "run_times": {"this_property": ["Our DFT code, r²SCAN+U single point with Bader charges (11 atoms, 294 k-points, spin-polarised): 17 s on 16 vCPUs (AMD EPYC)."]}}